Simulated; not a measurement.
{"formula": "PdCuZn2", "space_group": "Fm-3m", "property": "relaxed structure and formation energy", "method": {"name": "r²SCAN", "program": "dft", "known_error": "On alloys and other crystals with few anions or none in our tests, it missed measured formation enthalpies by 0.05 eV per atom and volumes by 1.5% on average. Its competing phases and elements may have used any of our builds. Put on one zero, their energies agreed within 0.13 meV per atom in nine of ten, but about one magnetic run in fifty ended in another state."}, "notes": ["A learned potential took the relaxation's first steps, and DFT finished it. No distortion of lower symmetry was looked for, except any that an order of spins or orbitals brings, so the crystal may be unstable against one.", "The hull is built from a list of measured and predicted phases of these elements, in the same method. Most of those were relaxed by a learned potential and then loosely by DFT, which in a few left the potential's cell as it was.", "In our tests the cohesive energies of 22 transition metals missed by 0.4 eV per atom on average, and a compound carries its elements' errors in proportion.", "The states at the Fermi level are averaged over about 0.1 eV.", "The formation energy is relative to fcc Pd (ferromagnetic in r²SCAN, unlike the real metal; the moments lower that metal by about 10 meV per Pd atom), fcc Cu and hcp Zn."], "structure": {"cell": {"a": 5.97}, "sites": [["Pd", "4a", 0, 0, 0], ["Cu", "4b", 0.5, 0.5, 0.5], ["Zn", "8c", 0.25, 0.25, 0.25]], "relaxed_in": "r²SCAN", "before_relaxation": {"source": "a calculated one from the Open Quantum Materials Database", "space_group": "Fm-3m", "cell": {"a": 6.04}, "sites": [["Pd", "4a", 0, 0, 0], ["Cu", "4b", 0.5, 0.5, 0.5], ["Zn", "8c", 0.25, 0.25, 0.25]]}}, "values": {"formation_energy_eV_per_atom": -0.328, "energy_above_hull_meV_per_atom": 25, "cohesive_energy_eV_per_atom": 3.06, "band_gap_eV": 0.0, "states_at_fermi_level_per_eV_per_atom": 0.3, "unenhanced_sommerfeld_coefficient_mJ_per_K2_per_mol_of_atoms": 0.7, "density_g_per_cm3": 9.39, "volume_Å3_per_atom": 13.3, "magnetic_order": "none", "dimensions_of_bonding": 3, "is_polar": false, "nearest_neighbours_Å": {"Cu–Zn": 2.59, "Pd–Zn": 2.59}, "neighbours": {"Pd": "8 Zn at 2.59 Å and 6 Cu at 2.99 Å", "Cu": "8 Zn at 2.59 Å and 6 Pd at 2.99 Å", "Zn": "4 Pd at 2.59 Å, 4 Cu at 2.59 Å and 6 Zn at 2.99 Å"}, "lowest_mixture_of_other_formulas": [{"formula": "PdZn", "space_group": "P4/mmm", "share_of_atoms": 0.5, "formation_energy_eV_per_atom": -0.596, "structure_is_from": "the Materials Project"}, {"formula": "Cu5Zn8", "space_group": "I-43m", "share_of_atoms": 0.342, "formation_energy_eV_per_atom": -0.126, "structure_is_from": "the Materials Project"}, {"formula": "Cu3Zn", "space_group": "Pm-3m", "share_of_atoms": 0.158, "formation_energy_eV_per_atom": -0.076, "structure_is_by_analogy": true}], "energy_above_that_mixture_meV_per_atom": 25}, "notes_on_the_results": {"notes": ["Another structure of this formula, one from Alexandria in space group P4/mmm, lies 10 meV per atom below the crystal. That structure has a formation energy of −0.338 eV per atom and 13.3 Å³ per atom, and is listed with 4 atoms in its primitive cell. On its own mesh of k-points, that structure's gap is zero in r²SCAN.", "The relaxed crystal is itself among the listed phases, one built by analogy.", "No lower state came from starting with parallel spins."]}, "run_times": {"relaxation_and_ground_state": ["The learned potential PET-MAD, first guess at the structure, which DFT may not use (4 atoms): 5 s on 4 vCPUs (AMD EPYC).", "r²SCAN single point, 4 runs (4 atoms): from 4 s (9×9×9 k-mesh, spin-polarised, light settings) to 9 s (6×6×6 k-mesh, spin-polarised) on 4 vCPUs (Intel Xeon), summing to 25 s.", "r²SCAN relaxation, 2 runs (4 atoms): 12 s (9×9×9 k-mesh, 5 steps) and 18 s (16×16×16 k-mesh, 4 steps) on 4 vCPUs (Intel Xeon).", "r²SCAN single point with band energies (4 atoms, 1,024 k-points, bands at 145 k-points): 14 s on 4 vCPUs (Intel Xeon).", "Together these used 4.9 vCPU-minutes."]}}